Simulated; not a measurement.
{"formula": "C10H10Cl2N2O2", "space_group": "P2_1", "property": "Bader charges", "method": {"name": "r²SCAN+rVV10, with Bader's analysis of the density", "program": "our DFT code", "known_error": "In our tests on over 100 crystals, our DFT code's and VASP's mean charges of an element differed by 0.01 e in the median, and by about 0.3 e at most, in perchlorates, where our DFT code's match a calculation with all the electrons."}, "notes": ["Sites are numbered by element in the order of the structure's list, and are given only where an element's atoms differ by 0.05 e or more.", "A Bader charge is not an oxidation state: in a salt it's usually smaller, and in an alloy it also counts how the atoms share the space.", "Our own script averages the atoms' charges, and gives any maximum of the density on a bond between two like atoms of a non-metal or metalloid to those atoms.", "The remaining notes are on the crystal's structure and ground state.", "In a crystal of molecules, the gap in r²SCAN+rVV10 was typically 35 to 45% narrower than by G₀W₀ in our tests."], "structure": {"cell": {"a": 4.441, "b": 9.26, "c": 13.35, "beta": 91.49}, "sites": [["C", "2a", 0.0031, 0, 0.2229], ["C", "2a", 0.0278, 0.0266, 0.7811], ["C", "2a", 0.0257, 0.0194, 0.3347], ["C", "2a", 0.0574, 0.0796, 0.684], ["C", "2a", 0.103, 0.5156, 0.3945], ["C", "2a", 0.1672, 0.4122, 0.2004], ["C", "2a", 0.2207, 0.8509, 0.1014], ["C", "2a", 0.2921, 0.3996, 0.3759], ["C", "2a", 0.3284, 0.3488, 0.2791], ["C", "2a", 0.4424, 0.7372, 0.0824], ["H", "2a", 0.0389, 0.4206, 0.6269], ["H", "2a", 0.057, 0.0984, 0.1819], ["H", "2a", 0.077, 0.5546, 0.4702], ["H", "2a", 0.1249, 0.6062, 0.643], ["H", "2a", 0.1755, 0.0361, 0.9308], ["H", "2a", 0.2102, 0.168, 0.6702], ["H", "2a", 0.1902, 0.373, 0.1245], ["H", "2a", 0.2198, 0.4628, 0.8018], ["H", "2a", 0.2541, 0.0482, 0.3594], ["H", "2a", 0.482, 0.2606, 0.2651], ["O", "2a", 0.0544, 0.9024, 0.0367], ["O", "2a", 0.2209, 0.8897, 0.1974], ["N", "2a", 0.1916, 0.0846, 0.8621], ["N", "2a", 0.3871, 0.1874, 0.8469], ["Cl", "2a", 0.4444, 0.6723, 0.9601], ["Cl", "2a", 0.4824, 0.3152, 0.4754]], "relaxed_in": "r²SCAN+rVV10", "starting_structure": "a measured one from the Crystallography Open Database"}, "values": {"mean_charges_e": {"C": 0.34, "H": 0.1, "O": -1.19, "N": -0.75, "Cl": -0.25}, "charges_of_unlike_sites_e": {"C1": 0.42, "C2": 0.38, "C3": -0.01, "C4": 0.01, "C5": 0.02, "C6": -0.01, "C7": 1.69, "C8": 0.04, "C9": 0.02, "C10": 0.8, "H1": 0.03, "H2": 0.05, "H3": 0.08, "H4": 0.02, "H5": 0.49, "H6": 0.09, "H7": 0.1, "H8": 0.06, "H9": 0.03, "H10": 0.06, "O1": -1.24, "O2": -1.14, "N1": -0.79, "N2": -0.72}, "mean_basin_volumes_Å3": {"C": 9.4, "H": 6.3, "O": 15.0, "N": 12.2, "Cl": 30.4}}, "ground_state": {"method": "r²SCAN+rVV10", "program": "our DFT code", "energy_above_hull_meV_per_atom": 334, "magnetic_order": "none"}, "run_times": {"this_property": ["Our DFT code, r²SCAN+rVV10 single point with Bader charges (52 atoms, 72 k-points): 37 s on 16 vCPUs (AMD EPYC)."]}}